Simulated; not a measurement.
{"formula": "CdNi(TeO3)2", "space_group": "P1", "property": "magnetic ordering temperature, exchange couplings and magnons", "method": {"name": "r²SCAN+U (U = 2.4 eV on Ni) fit to collinear orders' energies, with a classical Monte Carlo", "program": "The DFT code and UppASD 6.0.2", "known_error": "On oxides and fluorides with a U it was mostly too low, and came within a quarter of the measured ordering temperature for 7 of 9 in our first test but only 1 of 11 in a second, where it gave 0.1 to 2 times the measured one, and it was far too high for a ferromagnetic iodide."}, "notes": ["These values belong to the calculated collinear order, which may well not be the real one, and another order would have others.", "The couplings are from the energies of collinear orders, with the relaxed crystal held. 30 runs were made, in cells of up to 40 atoms. The k-meshes have 18 to 40 points.", "The model leaves out anisotropy, which can hold a collinear order against a small gain.", "The Curie–Weiss temperature is much rougher than an ordering temperature, and can have the wrong sign where couplings compete.", "A coupling's neighbours are the number of such pairs that an atom of its first site has, on average.", "With the same couplings, quantum spins S would have mean-field and Curie–Weiss temperatures (S + 1)/S times as large as these classical ones.", "With a U the couplings and magnons may still be too strong. Classical spins order too low, which can hide that in the temperature.", "The values leave out spin–orbit coupling.", "The remaining notes are on the crystal's structure and ground state.", "In our tests on oxides of divalent Mn or Ni, the gap in r²SCAN with a U was mostly too narrow, by up to 1.8 eV.", "r²SCAN+U can choose the wrong magnetic order, or give one to a crystal that really has none."], "caution": "Some of these results are doubtful; see the notes after them.", "structure": {"cell": {"a": 5.268, "b": 5.612, "c": 5.929, "alpha": 118.39, "beta": 91.36, "gamma": 112.64}, "sites": [["Cd", "1a", 0, 0, 0], ["Ni", "1a", 0.5722, 0.1037, 0.5757], ["Te", "1a", 0.2328, 0.4571, 0.6608], ["Te", "1a", 0.7145, 0.4746, 0.1948], ["O", "1a", 0.2225, 0.0902, 0.3931], ["O", "1a", 0.4296, 0.1011, 0.9095], ["O", "1a", 0.4712, 0.6315, 0.3813], ["O", "1a", 0.6136, 0.5568, 0.8341], ["O", "1a", 0.7909, 0.2498, 0.3393], ["O", "1a", 0.9647, 0.2389, 0.7982]], "relaxed_in": "r²SCAN+U (U = 2.4 eV on Ni)", "starting_structure": "a calculated one from the Alexandria database"}, "values": {"neel_temperature_K": null, "mean_field_temperature_K": null, "curie_weiss_temperature_K": -7.0, "model_keeps_the_order": false, "magnon_bandwidth_meV": null, "mean_spins_with_what_they_induce_μB": {"Ni": 2.0}, "chief_couplings": [{"pair": "Ni–Ni", "distance_Å": 5.27, "neighbours": 2, "spins": "opposed", "J_meV": -0.54}, {"pair": "Ni–Ni", "distance_Å": 5.61, "neighbours": 2, "spins": "opposed", "J_meV": 0.04}, {"pair": "Ni–Ni", "distance_Å": 5.92, "neighbours": 2, "spins": "opposed", "J_meV": -0.38}, {"pair": "Ni–Ni", "distance_Å": 5.92, "neighbours": 2, "spins": "parallel", "J_meV": 0.14}, {"pair": "Ni–Ni", "distance_Å": 6.04, "neighbours": 2, "spins": "parallel", "J_meV": -0.04}, {"pair": "Ni–Ni", "distance_Å": 6.21, "neighbours": 2, "spins": "parallel", "J_meV": -0.07}, {"pair": "Ni–Ni", "distance_Å": 7.84, "neighbours": 2, "spins": "opposed", "J_meV": -0.03}, {"pair": "Ni–Ni", "distance_Å": 8.02, "neighbours": 2, "spins": "opposed", "J_meV": 0.01}, {"pair": "Ni–Ni", "distance_Å": 9.06, "neighbours": 2, "spins": "parallel", "J_meV": -0.04}]}, "ground_state": {"method": "r²SCAN+U", "program": "dft", "energy_above_hull_meV_per_atom": 96, "magnetic_order": "antiferromagnetic"}, "notes_on_the_results": {"notes": ["They are fitted to E = −Σ J e·e over pairs of unit vectors, so a positive J favours parallel spins. There are 11 couplings, out to 9.3 Å, which take in those of longer bonds. Of the couplings, 2 are too small to tell from none, and taken as none. The fit misses the energies by 0.00 meV per spin, where those energies span 1.9 meV per spin.", "All of one atom's couplings add up to: Ni +1.75 meV. In such a sum each counts as positive where it favours this order. In the model, parallel spins lie 1.8 meV per spin above this order, with the structure held.", "Cooled in UppASD, the model ends in a spiral or canted state, 0.01 meV per spin below this order. That gain is 1.7% of the cooled state's energy. In that state the Ni–Ni pairs at 5.92 Å that are parallel in this order have a mean cosine of +0.57, and the Ni–Ni pairs at 6.04 Å that are parallel in this order have a mean cosine of 0.00.", "In a classical Monte Carlo (UppASD) the cooled state orders at 3.6 K, against 6.8 K in mean field. Since that state isn't the collinear order that was calculated, neither of its temperatures is given as a value."]}, "run_times": {"this_property": ["r²SCAN+U single point, 30 runs (spin-polarised): from 7 s (20 atoms, 40 k-points) to 53 s (40 atoms, 24 k-points) on 16 vCPUs, summing to 14 min.", "UppASD, classical Heisenberg Monte Carlo temperature scan with the model's ground state (2 spins and 18 couplings per cell, supercells of some thousands of spins): 1.9 min on 16 vCPUs (AMD EPYC).", "Together these used 4.4 vCPU-hours."]}}